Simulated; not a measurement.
{"formula": "V4Ru5Zn", "space_group": "P4/mmm", "property": "optical response and colour of a metal", "method": {"name": "r²SCAN", "program": "dft", "known_error": "In our tests on 21 metals, its reflectance near 633 nm missed the measured one by 4 percentage points in the median, but by 19 to 28 in copper, TiN and AuAl₂, and in an earlier test by 38 in VN."}, "notes": ["The spectrum is that of independent particles, without local fields or spin–orbit coupling. The free electrons' damping isn't calculated, but taken as 0.1 eV. The transitions between bands are smeared by 0.1 eV, and their lifetimes, which would smooth peaks and dips, are left out.", "A reflectance is a flat surface's at normal incidence, and the colour is that of its mirror reflection in daylight. They and ε are means over polarisations. The film is free-standing and has that mean ε, and the sunlight is AM1.5G. The sphere is far smaller than the wavelength, and a value for a range is a mean over photon energy.", "These are the figures of the magnetic order that is given, and can change much with that order. The plasma energy and colour can be far off if the moments are false.", "The lowest plasmon is taken as the first energy at which ε₁ rises through zero with an ε₂ under 2, or under 5 if that zero is sharp. The strongest peak of energy loss can lie far higher. Over 8 eV ε₁ often grazes zero, so the plasmon can be many eV wide, and another zero could have counted. Its energy hasn't been tested against measurement."], "caution": "The crystal's structure or ground state is in some doubt; see the notes after the results.", "structure": {"cell": {"a": 2.99, "c": 14.962}, "sites": [["V", "2g", 0, 0, 0.1009], ["V", "2g", 0, 0, 0.3059], ["Ru", "1c", 0.5, 0.5, 0], ["Ru", "2h", 0.5, 0.5, 0.1977], ["Ru", "2h", 0.5, 0.5, 0.3935], ["Zn", "1b", 0, 0, 0.5]], "relaxed_in": "r²SCAN", "starting_structure": "a calculated one from the Open Quantum Materials Database"}, "values": {"unscreened_plasma_energy_of_free_electrons_eV": 3.82, "least_unscreened_plasma_energy_over_polarisations_eV": 1.74, "polarisation_of_plasmon_and_onset": "across c", "lowest_plasmon_eV": 12.29, "interband_onset_eV": null, "reflectance_percent": {"450 nm": 64, "550 nm": 63, "633 nm": 62, "650 nm": 62}, "permittivity_at_633_nm": {"ε1": 13, "ε2": 42}, "interband_ε2": {"0.5 eV": 64, "0.75 eV": 48, "1 eV": 32, "1.25 eV": 32, "1.5 eV": 41, "2 eV": 42, "3 eV": 33, "5 eV": 12}, "colour_CIELAB": {"L*": 83, "a*": 0, "b*": -1, "C*": 1}, "sunlight_absorbed_by_an_opaque_piece_percent": 38, "daylight_through_a_10_nm_film_percent": 9, "width_of_hyperbolic_range_eV": 0.0, "absorption_of_a_small_sphere_in_water_um2_per_um3": {"400 to 700 nm": 6.6, "700 to 1350 nm": 2.7}, "mean_interband_ε2_from_800_to_2500_nm": 41}, "ground_state": {"method": "r²SCAN", "program": "dft", "energy_above_hull_meV_per_atom": 19, "magnetic_order": "ferromagnetic", "kind_of_order_is_decided_in_this_method": false}, "notes_on_the_results": {"notes": ["The free electrons' plasma energy is 3.82 eV (4.5 across c and 1.7 along c). The plasmon is given for light polarised across c, where the crystal conducts best. That polarisation's ε₁ first rises through zero at 0.82 eV, but with an ε₂ of 41 that is too damped to count as a plasmon. The lowest zero that is sharp, or has little loss, is the plasmon at 12.29 eV.", "Up to 8 eV, the mean ε₂ of the transitions between bands has a local peak of 45 at 1.7 eV. For light polarised across c, the ε₂ of the transitions between bands is already over 1 at 0.3 eV, the lowest energy that is looked at, so no onset is given. A clear window, in which it stays under 1 just above the plasmon, is looked for only where the plasmon lies under 5 eV.", "At 633 nm, depending on the polarisation, it reflects 61% across c and 63% along c, a contrast of 3 points by the unrounded values.", "The absorption of a small sphere of it in water has no strong, clear peak between 0.5 and 5 eV, but rises to 37 μm² per μm³ by 5 eV. The sphere's plasmon needs ε₁ near −3.5 and a small ε₂.", "From 0.3 eV, the lowest energy that is looked at, to 0.82 eV, ε₁ is negative for one polarisation and positive for another, and that is the widest of several such stretches. But to count as hyperbolic it has to be larger in size than ε₂ in both, and no such range is 0.05 eV wide. Within that stretch it comes nearest at 0.30 eV, where ε is −184 + 163i across c and 82 + 96i along c.", "The remaining notes are on the crystal's structure and ground state.", "The magnetic order is undecided, since the lowest states are too close to rank with confidence. DFT often gives a metal weak moments that the real one lacks, so this one's may not be real."]}, "run_times": {"this_property": ["r²SCAN single point with independent-particle optics (10 atoms, 676 k-points, 338-point k-mesh for the optics, 164 bands, k·p interpolation between the k-points, spin-polarised): 4.3 min on 4 vCPUs (AMD EPYC)."]}}